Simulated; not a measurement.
{"formula": "MgCd3Te4", "space_group": "I-42m", "property": "point defect", "of": {"defect": "Li on Mg's site"}, "method": {"name": "HSE06 supercell at one k-point, with the atoms held where r²SCAN+rVV10 left them after a search in PBEsol, and corrected for its size", "program": "VASP 6.6.1, with our DFT code for the band gap and the permittivities, and pydefect 0.10.1 for the correction", "known_error": "Only two deep acceptors' levels were checked, which were 0.06 and 0.13 eV deeper than measured."}, "notes": ["Charges from +1 to −1 were calculated, in a supercell of 48 atoms whose images lie 12.2 Å apart. There, at one mean-value k-point, away from Γ, VASP relaxed eight defect structures with PBEsol, and then, with r²SCAN+rVV10, the best at each charge that the defect held. A relaxation stops, often at its first step in the second functional, once it is predicted to gain under 4 meV more in the first or 8 meV in the second, and that gain is counted. One that runs out of steps may have up to 50 meV left. The size correction (after Kumagai and Oba) uses a static permittivity of 9.5.", "This Li has no valence electron left to give once the defect's charge is −1, so at +1 the further holes are on the host's atoms, some of which may have formed a new bond. Only the nearest neighbours are listed, so longer bonds may be left out.", "The remaining notes are on the crystal's structure and ground state.", "The gap in r²SCAN+rVV10 is typically 20 to 30% too narrow, by our tests.", "With spin–orbit coupling a gap in r²SCAN+rVV10 is usually too narrow, so it needn't be nearer the real one than the gap without."], "caution": "Some of these results are doubtful; see the notes after them.", "values": {"host_band_gap_eV": 2.01, "stable_charges": [1, -1], "further_charges_may_be_stable": true, "transition_levels": [{"charges": "+1/-1", "above_valence_band_eV": 0.19, "below_conduction_band_eV": 1.82}]}, "structure": {"cell": {"a": 6.497, "c": 12.993}, "sites": [["Mg", "2a", 0, 0, 0], ["Cd", "2b", 0, 0, 0.5], ["Cd", "4d", 0, 0.5, 0.25], ["Te", "8i", 0.2472, 0.2472, 0.1237]], "relaxed_in": "r²SCAN+rVV10", "starting_structure": "a calculated one from the Alexandria database"}, "ground_state": {"method": "r²SCAN+rVV10", "program": "our DFT code", "energy_above_hull_meV_per_atom": 2, "magnetic_order": "none"}, "notes_on_the_results": {"notes": ["VASP then ran HSE06 on three of the defect's structures and on the perfect cell, with the atoms held. Those are the states that were stable in r²SCAN or might become so, and the hybrid hasn't tested any other charge. The valence-band top is the perfect cell's highest level, moved by r²SCAN's step from its k-point to the true top, and the gap of 2.0 eV is HSE06's by our DFT code. These values leave out spin–orbit coupling, which narrows the ground state's gap by 0.26 eV.", "As the Fermi level rises through the gap, the defect's charge goes from +1 to −1. (+1/−1) lies 0.19 eV above the valence-band top and 1.82 eV below the conduction-band bottom. It takes more than one electron at once, but there the charge 0 lies 0.09 eV higher by a hydrogen-like estimate, so near that a negative U isn't shown.", "Counting from the valence-band top, the study from r²SCAN+rVV10's energies, in the same gap, has (+1/0) at 0.02 eV; (0/−1) shallow, about 0.1 eV from the valence-band top by a hydrogen-like model.", "At a charge of −1, it has 4 Te at 2.71 Å, where Mg had 4 Te at 2.78 Å. At a charge of +1, it has 4 Te at 2.60 to 2.77 Å, where Mg had 4 Te at 2.78 Å, and lies 0.6 Å off the site, and 2 Te atoms have moved 0.9 Å off their sites.", "In HSE06 some of the charge is in a band at a charge of 0, so that state is left out.", "These further numbers aren't settled. A state at a charge of 0 isn't counted, since some of the charge is in a band. If it is counted, then by HSE06's own states, at +1, 0 and −1, (+1/0) lies 0.15 eV above the valence-band top, and (0/−1) lies 0.23 eV above the valence-band top. The energy of so spread a hole depends on the cell. At its one k-point, the perfect crystal's highest filled level lies 0.09 eV below the valence-band top, and the hole gains up to 0.08 eV by exchange with itself.", "A charge of 0 came out stable in r²SCAN, and here its energy is only an estimate, so the level that skips it may be false."]}, "run_times": {"this_property": ["Our DFT code, r²SCAN single point, 2 runs (8 atoms): 9 s (32 k-points) and 12 s (147 k-points) on 4 vCPUs (AMD EPYC).", "Our DFT code, r²SCAN single point with band energies, 3 runs (8 atoms): from 8 s (32 k-points, bands at 10 k-points) to 14 s (32 k-points, bands at 39 k-points) on 4 vCPUs (AMD EPYC), summing to 33 s.", "Our DFT code, HSE06 single point with band energies (8 atoms, 32 k-points, bands at 1 k-point): 45 s on 16 vCPUs (AMD EPYC).", "Our DFT code, r²SCAN DFPT Γ-point phonons, permittivity and Born charges with their ground state (8 atoms, 75 k-points, 7×7×7 k-mesh for the density and further k-points of its own for the field's response): 57 s on 16 vCPUs (AMD EPYC).", "pydefect, finite-size charge corrections, 9 runs: 2 to 3 s each on 4 vCPUs, summing to 19 s.", "Its runs, timed or not, include those on the perfect crystal, and the semilocal search for the defect's structures."]}}